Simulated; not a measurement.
{"formula": "Y3RuIn3Sn2", "space_group": "P-62m", "property": "plasma frequency and Fermi velocity", "method": {"name": "r²SCAN", "program": "The DFT code and BoltzTraP2 26.3.1", "known_error": "In our tests on 28 metals, its plasma frequencies missed the measured ones by 13% in the median and were mostly too high, most of all in the magnets Fe and FeSn, at 1.7 and 2.6 times the measured."}, "notes": ["BoltzTraP2 interpolated the bands from 209 irreducible k-points. The sums over the Fermi surface are at 300 K, without spin–orbit coupling. The plasma frequency is Drude's, unscreened. All electrons are taken to have one mean free path λ, which isn't calculated. Correlations that make electrons heavier are left out."], "structure": {"cell": {"a": 7.553, "c": 4.423}, "sites": [["Y", "3f", 0.3893, 0, 0], ["Ru", "1a", 0, 0, 0], ["In", "3g", 0.7678, 0, 0.5], ["Sn", "2d", "1/3", "2/3", 0.5]], "relaxed_in": "r²SCAN", "starting_structure": "a calculated one from the Alexandria database"}, "values": {"plasma_frequency_eV": 1.88, "rms_fermi_velocity_1e5_m_per_s": 3.81, "resistivity_times_mean_free_path_1e-16_ohm_m2": 59.2, "lowest_plasma_frequency_eV": 1.79, "highest_plasma_frequency_eV": 1.92, "resistivity_times_mean_free_path_along_best_axis_1e-16_ohm_m2": 58.5, "resistivity_times_mean_free_path_along_worst_axis_1e-16_ohm_m2": 60.8}, "ground_state": {"method": "r²SCAN", "program": "dft", "energy_above_hull_meV_per_atom": 0, "magnetic_order": "none"}, "notes_on_the_results": {"notes": ["The plasma frequency is 1.92 eV in the ab plane and 1.79 along c, with a root mean square of 1.88. On their own k-mesh, these sums have 0.23 states per eV and atom at the Fermi level.", "The resistivity times λ is 58.5 × 10⁻¹⁶ Ω m² in the ab plane and 60.8 along c, with a harmonic mean of 59.2."]}, "run_times": {"this_property": ["r²SCAN single point with band energies, 2 runs (9 atoms, 243 k-points): 30 s (bands at 42 k-points) and 47 s (bands at 96 k-points) on 4 vCPUs (AMD EPYC).", "r²SCAN single point with band energies, 3 runs (9 atoms, 243 k-points): from 22 s (bands at 209 k-points) to 25 s (bands at 320 k-points) on 16 vCPUs (AMD EPYC), summing to 71 s.", "BoltzTraP2, band interpolation and Boltzmann transport, 3 runs (9 atoms, 6 bands): from 3 s (96 irreducible k-points) to 5 s (209 irreducible k-points) on 4 vCPUs (AMD EPYC), summing to 12 s.", "Together these used 25 vCPU-minutes."]}}